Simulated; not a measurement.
{"formula": "Bi2Fe4O9", "space_group": "Pbam", "property": "relaxed structure and ground state", "method": {"name": "revPBE", "program": "dft", "in_general": "The crystal is relaxed with density functional theory in a plane-wave PAW code, using revPBE, a GGA functional, with spin. DFT starts from a learned potential's guess (PET-MAD or PET-OMat) where that lies near the starting structure, and from the starting structure too where the guess goes far. A few collinear magnetic orders are tried wherever a moment survives, and the relaxation keeps the starting symmetry unless such an order lowers it. All this is at 0 K, for perfectly ordered crystals, without zero-point energy, spin–orbit coupling, a Hubbard U or long-range dispersion forces.", "caveats": ["Spin–orbit coupling, which is left out, may narrow or close this gap. In our tests on 266 insulators with bismuth, pooled over methods from PBE and r²SCAN to hybrids and G₀W₀, it took 0.45 eV off the gap in the median, and up to 1.7."]}, "structure": {"cell": {"a": 8.158, "b": 8.675, "c": 6.116}, "sites": [["Bi", "4g", 0.1911, 0.3139, 0], ["Fe", "4e", 0, 0, 0.2632], ["Fe", "4h", 0.1464, 0.6566, 0.5], ["O", "2d", 0, 0.5, 0.5], ["O", "4g", 0.1516, 0.061, 0], ["O", "4h", 0.1417, 0.0827, 0.5], ["O", "8i", 0.1202, 0.7874, 0.2466]], "relaxed_in": "revPBE", "starting_structure": "a measured one from the Crystallography Open Database", "before_relaxation": {"space_group": "Pbam", "cell": {"a": 7.905, "b": 8.428, "c": 6.005}, "sites": [["Bi", "4g", 0.1761, 0.3285, 0], ["Fe", "4e", 0, 0, 0.257], ["Fe", "4h", 0.149, 0.666, 0.5], ["O", "2d", 0, 0.5, 0.5], ["O", "4g", 0.143, 0.085, 0], ["O", "4h", 0.137, 0.082, 0.5], ["O", "8i", 0.127, 0.802, 0.243]]}}, "values": {"volume_Å3_per_atom": 14.43, "density_g_per_cm3": 6.03, "formation_energy_eV_per_atom": -1.154, "band_gap_eV": 0.85, "least_direct_gap_eV": 0.87, "magnetic_order": "antiferromagnetic", "net_spin_moment_μB_per_formula_unit": 0.0, "largest_atomic_spin_moment_μB": 3.61}, "measured": ["Measured at an unlisted temperature: a = 7.905 Å, b = 8.428 Å and c = 6.005 Å (Niizeki and Wachi, Zeitschrift für Kristallographie 127, 173, 1968; COD 9008148). The relaxed volume is 8.2% larger. In the measured cell, the relaxed fractional coordinates put every atom within 0.22 Å of its measured place."], "notes_on_the_results": {"notes": ["Relaxed Bi₂Fe₄O₉: space group Pbam, 30 atoms in the primitive cell, 14.43 Å³ per atom, 6.03 g/cm³", "Neighbours: Bi has 4 O (2 at 2.17, 1 at 2.22 and 1 at 2.50 Å) [BiO₄, all to one side, with angles of 74, 88, 90 and 157°]. Fe1 has 6 O (2 at 1.99, 2 at 2.09 and 2 at 2.10 Å) [FeO₆ octahedron, angles 80 to 97°]. Fe2 has 4 O (1 at 1.81, 1 at 1.84 and 2 at 1.93 Å) [FeO₄ tetrahedron]. O1 has 2 Fe at 1.81 Å (180° apart). O2 has 2 Fe at 2.10 Å and 2 Bi at 2.22 and 2.50 Å. O3 has 3 Fe (1 at 1.84 and 2 at 1.99 Å). O4 has 2 Fe at 1.93 and 2.09 Å and 1 Bi at 2.17 Å. The shortest Fe–Fe distance is 2.90 Å and Bi–Fe 3.40 Å.", "DFT ends in this structure both from the starting structure and from a learned potential's guess.", "Formation energy: −1.154 eV per atom, from rhombohedral Bi (space group R-3m), ferromagnetic bcc Fe (space group Im-3m) and O₂ molecules.", "Magnetism: antiferromagnetic, with no net moment. Spins are parallel out to 2.90 Å, and opposed in all of the Fe1–Fe1 pairs at 3.22 Å and in all of the Fe1–Fe2 pairs at 3.50 Å. The pairs that O bridges at over 140° are Fe–O–Fe at 3.62 Å (180°), all opposed. The moments within atomic spheres, whose radii are about 0.4 of each atom's shortest bond and so grow with it, are Fe1 ±3.61; Fe2 ±3.29 and ±3.20; O3 ±0.07; O4 ±0.17 and 0.00 μB.", "This is the lowest state found from 46 collinear starts. On the structure relaxed from parallel spins, rougher runs with fewer k-points give the states these energies in meV per Fe, by the share of pairs that are opposed: this order (none of Fe1–Fe1 at 2.98 Å, all at 3.18 Å, half of Fe1–Fe2 at 3.50 Å, all at 3.58 Å, all of Fe2–Fe2 at 3.73 Å and half at 4.42 Å), −363; none of Fe1–Fe1 at 2.98 Å, all at 3.18 Å, all of Fe1–Fe2 at 3.50 Å, all at 3.58 Å, none of Fe2–Fe2 at 3.73 Å and none at 4.42 Å, −316; none of Fe1–Fe1 at 2.98 Å, none at 3.18 Å, all of Fe1–Fe2 at 3.50 Å, all at 3.58 Å, none of Fe2–Fe2 at 3.73 Å and none at 4.42 Å, −303; parallel, 0. With each relaxed and with the full k-points, this state lies 408 meV per Fe below parallel spins. The list leaves out further states, from −295 up. In the list, the state at 0 is a metal.", "This order shifts atoms by up to 0.07 Å, which is averaged out in the structure above. Before that averaging, Fe1 has 6 O at 1.98 to 2.16 Å.", "Band gap (revPBE): 0.85 eV, indirect. The least direct gap is 0.87 eV. That is in the zone of the magnetic cell, which is twice as large as the crystal's primitive cell and folds its bands. Spin–orbit coupling, which is left out, may narrow or close this gap. In our tests on 266 insulators with bismuth, pooled over methods from PBE and r²SCAN to hybrids and G₀W₀, it took 0.45 eV off the gap in the median, and up to 1.7."]}, "run_times": {"this_calculation": ["The learned potential PET-OMat, first guess at the structure, which DFT may not use (30 atoms): 10 s on 4 vCPUs (AMD EPYC).", "revPBE single point, 27 runs (30 atoms): from 19 s (54 k-points, light settings) to 97 s (54 k-points, spin-polarised, light settings) on 4 vCPUs, summing to 21 min.", "revPBE single point, 104 runs (spin-polarised): from 7 s to 82 s (both of those: 30 atoms, 54 k-points, light settings) on 16 vCPUs, summing to 36 min.", "revPBE relaxation, 14 runs (spin-polarised): from 16 s (30 atoms, 48 k-points, 5 steps) to 2.9 min (30 atoms, 96 k-points, 9 steps) on 16 vCPUs, summing to 14 min.", "revPBE single point with band energies, 2 runs (60 atoms, 54 k-points, spin-polarised): 98 s (bands at 12 k-points) and 2.5 min (bands at 57 k-points) on 16 vCPUs (AMD EPYC).", "Together these used 16 vCPU-hours."]}}